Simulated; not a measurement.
{"formula": "ZrNiIn", "space_group": "P-62m", "property": "optical response and colour of a metal", "method": {"name": "r²SCAN", "program": "dft", "known_error": "In our tests on 21 metals, its reflectance near 633 nm missed the measured one by 4 percentage points in the median, but by 19 to 28 in copper, TiN and AuAl₂, and in an earlier test by 38 in VN."}, "notes": ["The spectrum is that of independent particles, without local fields or spin–orbit coupling. The free electrons' damping isn't calculated, but taken as 0.1 eV. The transitions between bands are smeared by 0.1 eV, and their lifetimes, which would smooth peaks and dips, are left out.", "A reflectance is a flat surface's at normal incidence, and the colour is that of its mirror reflection in daylight. They and ε are means over polarisations. The film is free-standing and has that mean ε, and the sunlight is AM1.5G. The sphere is far smaller than the wavelength, and a value for a range is a mean over photon energy.", "The lowest plasmon is taken as the first energy at which ε₁ rises through zero with an ε₂ under 2, or under 5 if that zero is sharp. The strongest peak of energy loss can lie far higher. Over 8 eV ε₁ often grazes zero, so the plasmon can be many eV wide, and another zero could have counted. Its energy hasn't been tested against measurement."], "caution": "Some of these results are doubtful; see the notes after them.", "structure": {"cell": {"a": 7.199, "c": 3.541}, "sites": [["Zr", "3f", 0.4032, 0, 0], ["Ni", "1a", 0, 0, 0], ["Ni", "2d", "1/3", "2/3", 0.5], ["In", "3g", 0.7377, 0, 0.5]], "relaxed_in": "r²SCAN", "starting_structure": "a calculated one from the Alexandria database"}, "values": {"unscreened_plasma_energy_of_free_electrons_eV": 2.56, "least_unscreened_plasma_energy_over_polarisations_eV": 0.7, "polarisation_of_plasmon_and_onset": "along c", "lowest_plasmon_eV": 14.21, "interband_onset_eV": null, "reflectance_percent": {"450 nm": 54, "550 nm": 57, "633 nm": 58, "650 nm": 58}, "permittivity_at_633_nm": {"ε1": 4.0, "ε2": 30}, "interband_ε2": {"0.5 eV": 14, "0.75 eV": 34, "1 eV": 25, "1.25 eV": 28, "1.5 eV": 25, "2 eV": 29, "3 eV": 16, "5 eV": 10}, "colour_CIELAB": {"L*": 80, "a*": 0, "b*": 2, "C*": 2}, "sunlight_absorbed_by_an_opaque_piece_percent": 44, "daylight_through_a_10_nm_film_percent": 17, "width_of_hyperbolic_range_eV": 0.29, "absorption_of_a_small_sphere_in_water_um2_per_um3": {"400 to 700 nm": 12, "700 to 1350 nm": 3.3}, "mean_interband_ε2_from_800_to_2500_nm": 27}, "ground_state": {"method": "r²SCAN", "program": "dft", "energy_above_hull_meV_per_atom": 12, "magnetic_order": "none"}, "notes_on_the_results": {"notes": ["The free electrons' plasma energy is 2.56 eV (0.7 across c and 4.3 along c). The plasmon is given for light polarised along c, where the crystal conducts best. That polarisation's ε₁ first rises through zero at 0.70 eV, but with an ε₂ of 17 that is too damped to count as a plasmon. The lowest zero that is sharp, or has little loss, is the plasmon at 14.21 eV.", "Up to 8 eV, the mean ε₂ of the transitions between bands has local peaks of 34 at 0.8 eV, 37 at 1.8 eV and 7.5 at 7.0 eV. For light polarised along c, the ε₂ of the transitions between bands is already over 1 at 0.3 eV, the lowest energy that is looked at, so no onset is given. A clear window, in which it stays under 1 just above the plasmon, is looked for only where the plasmon lies under 5 eV.", "At 633 nm, by axis, ε is 0.42 + 33i across c and 11 + 22i along c. Depending on the polarisation, it reflects 61% across c and 50% along c, a contrast of 11 points.", "The absorption of a small sphere of it in water has no strong, clear peak between 0.5 and 5 eV, but rises to 53 μm² per μm³ by 5 eV. The sphere's plasmon needs ε₁ near −3.5 and a small ε₂.", "From 0.3 eV, the lowest energy that is looked at, to 0.59 eV the crystal is hyperbolic: ε₁ is negative for one polarisation and positive for another, and in both larger in size than ε₂. The loss matters least at 0.35 eV, where ε is 51 + 8.0i across c and −108 + 45i along c. Its upper end is set by the negative ε₁, and just beyond it ε is −14 + 15i along c.", "Its free electrons move almost only along one direction. Such a metal often opens a gap by a Peierls distortion, which needs a larger cell or less symmetry than the relaxation allows.", "The remaining notes are on the crystal's structure and ground state.", "The crystal lies 12 meV per atom above another structure of this formula, one from Alexandria in space group Pmma."]}, "run_times": {"this_property": ["r²SCAN single point with independent-particle optics (9 atoms, 432 k-points, 144 bands, k·p interpolation between the k-points): 86 s on 4 vCPUs (AMD EPYC)."]}}